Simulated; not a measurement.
{"what": "the Al 2p and O 1s XPS lines at a defect", "defect": "a vacancy of O", "place": "2.7 Å into the amorphous Al₂O₃ from interface 1, the Ga face, (0001), of GaN under Al₂O₃", "stack": "Al₂O₃ on GaN(0001)", "series": ["XPS lines: the O vacancy in a stack of Al₂O₃ on GaN(0001), by its depth at interface 1, the Ga face, (0001), of GaN under Al₂O₃"], "model": "The clean cell has 285 atoms and is 11.5 × 11.5 Å in the plane. It repeats 13 Å of GaN and 11 Å of amorphous Al₂O₃, with no vacuum. The cell is a periodic stack of 13 Å of GaN(0001), at its own r²SCAN lattice in the plane, and 11 Å of amorphous Al₂O₃, of about 3.2 g/cm³. The channel's two faces have 14 Ga–O, 12 N–Al, 3 N–H and 1 Ga–H bonds. The film has just enough oxygen to close every shell. The learned potentials NEP89 and PET-MAD melted the film and cooled it over about 110 ps, with restraints that kept the faces' chosen bonds, the layers and a small dipole, and hindered its crystallising. It was chosen from several such quenches for a clean gap and a weak field in the channel, in r²SCAN. r²SCAN made and undid 24 defects in it, to let it settle, and relaxed its atoms and its period. A real interface has many local structures, and this is only one model. The disorder of so small a cell leaves a built-in field of about 0.9 V/nm in the film, in HSE06, which shifts its levels with depth. The Al₂O₃ has partly ordered, following the crystal, with its O in five planes, so it is no true glass, though its band edges are taken as the glass's.", "method": "XPS binding energies by ΔSCF in VASP 6.6.1, with plane waves to 420 eV and PAW potentials, in the screened hybrid HSE06, the meta-GGA r²SCAN and the GGA PBEsol, each self-consistent. A binding energy is the total energy with one core electron taken from one atom, less the ground state's, with the atoms held. The valence electrons relax about the hole. The hole is spherical and has no spin, and the other core electrons are frozen, so there are no multiplets, spin–orbit splittings, satellites or widths. The structures were relaxed beforehand in our DFT code's HSE06. The runs have the one k-point (¼, ¼, ¼). The electron leaves the cell, and the hole's periodic images are removed by this study's own solution of Komsa and Pasquarello's model, with the layers' calculated optical permittivities. That leaves a lone hole at its nearest interface, with the thick layer on each side going on for ever, and with any layer of under 8.5 Å between them as it is. No layer has free carriers. The defect has the lowest form that a search found near its site, from starts that were built by rule or proposed by learned potentials. It's named as it was built, and its bonds show what it became. Only a few of the added and near atoms have a hole. Most near ones were picked for a bond to an added atom or for the largest change of their potential in our DFT code, so they aren't typical. Each charge has the spin that a search for lower electronic states found in our DFT code, and keeps it with the hole. Of the charges that stayed at the defect, those given are up to three that HSE06 has lowest as the Fermi level crosses the gap of GaN, with the one at its top, and the neutral one of a bare O vacancy. None under −4 was tried, and those over +4 only for some impurities and added protons. The defect's own images are removed by that model too, with static permittivities, and its cell is lined up with the clean stack at the far atoms. The PAW files are Al_GW, Ga_d, H, N and O. VASP's warning from BRMIX comes once, as a charged cell's run starts from neutral atoms' densities, and is harmless there. Where mixing didn't settle, a run went on by direct minimisation, and any error from FEXCP is that first try's.", "known_errors": "Against measurements, this study's HSE06 values (r²SCAN's at metals) were off on average by 0.32 eV (28.4%) in 55 shifts of atoms at interfaces or defects (with the right sign in 50 of the 51 of 0.3 eV or more), 0.33 eV (12.1%) in 16 shifts between layers (with the right sign in 16 of the 16 of 0.3 eV or more) and 0.42 eV (42% of a typical shift of 1 eV) in 38 lines counted from another element's or from a metal's Fermi level. Our marks are 25% with nine right signs in ten for each of the first two groups, and 0.5 eV for the third. By those, the first misses. Without GeO₂'s values, whose miss led us to change Ge's PAW file, the first group was 0.29 eV (26.6%) off, and the first misses. 49 more measured values have no calculated one. A measured peak's assignment to a bonding is itself often inferred, and some were measured on another shell, as Ga's and Ge's 3d. Of the shifts in the first two groups, O's 12 were 0.50 eV (32.1%) off. As a test of the frozen core, HSE06's shifts between gas molecules were set against all-electron ΔSCF in PySCF: Al 2p was, on average over 2 shifts, 0.15 eV (12%) off; O 1s was, on average over 15 shifts, 0.02 eV (1%) off. In r²SCAN, a cell of twice the area moved six shifts in three clean stacks by up to 0.04 eV (4% of a shift of 1 eV), and a 4 × 4 mesh of k-points by up to 0.01. A shift between two layers includes this model's interface dipole. Its error can only be judged from the band offsets, which have the functional's own error too. In our DFT code's HSE06 its barrier for holes from GaN into amorphous Al₂O₃, at its (0001) face, is 0.65 eV (60%) under the median of 5 laboratories' measurements, which span 1.4 eV. In our DFT code's HSE06 its barrier for holes from GaN into amorphous Al₂O₃, at its (000-1) face, is 0.56 eV (28%) under one laboratory's measurement. Over this study's defects the size checks average 0.02, 0.03 and 0.07 eV at charges 0, ±1 and ±2 (about 9, 3 and 6% of the initial-state changes), though far-reaching forms have none. At ±3 and ±4, where few have one, the correction for the defect's images averages 0.4 eV (25%). No higher charge has one, so those are the least sure. ", "notes": ["With the defect in charge +2, O217 lies 1.4 Å from its own site in the clean stack; 13 bonds beyond the defect's own atoms have formed or broken, so the changes include a rearrangement of the stack."], "conventions": "A shift is positive where the binding energy is higher, and counts from a layer's mean line in the clean stack: Al 2p and O 1s from that of the amorphous Al₂O₃. A mean line is that of the layer's regular inner atoms, with their mean initial state and the mean screening of up to three of them. A shift's initial-state part is that of the core's Kohn–Sham level in the ground state, and its final-state part is the rest, which comes from how the hole is screened. Each binding energy is calculated as a difference from the same line in a gas, and put on an absolute scale by the measured Al 2p at 79.33 eV in Al(C₅H₇O₂)₃ (as given in Schaaf, Lawrence Berkeley Laboratory preprint LBL-4176, 1975, on an old scale that is probably about 0.2 eV low) and O 1s at 539.9 eV in H₂O (as given in Huang, J. Chem. Theory Comput., 20, 7990, 2024). A shift uses no measured value. The valence edge of GaN is its bulk's, at the layer's middle in the clean stack, in each functional's own bands, and a crystal's includes spin–orbit coupling. Its distance from this cell's last filled level is our DFT code's, with r²SCAN's for PBEsol. A measurement from the Fermi level is higher by that level's height over the edge. An IAO charge is an atom's charge in our DFT code's intrinsic atomic orbitals, in HSE06, without the hole. Atoms keep their numbers in the clean stack. A depth counts from the plane that divides two layers, which an interface's own atoms can lie on either side of. Interface 1 is the Ga face, (0001), of GaN under Al₂O₃. Interface 2 is the N face, (000-1), of GaN under Al₂O₃. Added atoms follow the last. A change is an atom's binding energy with the defect, less its own in the clean stack. Places in Å count from the defect's centre, with z across the layers. A size check is what a cell of twice the area, relaxed again, would add to a line's initial-state part, going by the potential at that atom in our DFT code's HSE06. The values don't include it.", "mean_lines_of_the_clean_stack": [{"line": "Al 2p", "layer": "amorphous Al₂O₃", "inner_atoms": 27, "of_which_a_hole_counts_in_the_mean": 3, "shift_eV": "the zero", "Al 2p binding energy from the valence edge of GaN, eV": {"HSE06": 72.97, "r²SCAN": 73.52, "PBEsol": 73.71}, "standard_deviation_of_their_initial_state_shifts_in_PBEsol_eV": 0.35, "slope_of_the_layer's_initial_state_shifts_along_z_in_PBEsol_eV_per_nm": 0.7, "part of the line that is screening by the other layers, in the continuum model, eV": -0.1}, {"line": "O 1s", "layer": "amorphous Al₂O₃", "inner_atoms": 40, "of_which_a_hole_counts_in_the_mean": 3, "shift_eV": "the zero", "O 1s binding energy from the valence edge of GaN, eV": {"HSE06": 529.45, "r²SCAN": 530.07, "PBEsol": 530.33}, "standard_deviation_of_their_initial_state_shifts_in_PBEsol_eV": 0.4, "slope_of_the_layer's_initial_state_shifts_along_z_in_PBEsol_eV_per_nm": 0.7, "part of the line that is screening by the other layers, in the continuum model, eV": -0.1}], "the_same_atoms_in_the_clean_stack": [{"atom": "Al214", "place": "1.9 Å into the amorphous Al₂O₃ from interface 1", "bonds_angstrom": {"O177": 1.744, "O157": 1.771, "O156": 1.791, "O206": 1.813}, "iao_charge": 1.34, "Al 2p shift, eV": {"HSE06": -0.32, "r²SCAN": -0.34, "PBEsol": -0.32}, "parts_of_PBEsol's_shift_eV": {"initial_state": -0.24, "final_state": -0.08}}, {"atom": "O217", "place": "4.8 Å into the amorphous Al₂O₃ from interface 1", "bonds_angstrom": {"Al209": 1.715, "Al174": 1.719}, "bond_angles_degrees": [119], "iao_charge": -0.94, "O 1s shift, eV": {"HSE06": -0.86, "r²SCAN": -0.86, "PBEsol": -0.84}, "parts_of_PBEsol's_shift_eV": {"initial_state": -0.58, "final_state": -0.26}}, {"atom": "O278", "place": "2.9 Å into the amorphous Al₂O₃ from interface 1", "bonds_angstrom": {"Al218": 1.718, "Al228": 1.8, "Al200": 1.88}, "bond_angles_degrees": [97, 126, 133], "iao_charge": -0.91, "O 1s shift, eV": {"HSE06": -0.64, "r²SCAN": -0.63, "PBEsol": -0.61}, "parts_of_PBEsol's_shift_eV": {"initial_state": -0.62, "final_state": 0.01}}], "with_the_defect": [{"charge": "+2", "net_spin_moment_mu_B": 0, "Fermi levels at which our DFT code's HSE06 has it lowest of the charges that stayed at the defect, in eV over the valence edge of GaN where that layer comes nearest, in a gap of 3.21 eV": [0.0, 3.21], "place": "2.7 Å into the amorphous Al₂O₃ from interface 1", "new_bonds_angstrom": {"O153–Al214": 1.81, "O155–Al213": 1.82, "Al174–O177": 1.73, "O181–Al209": 1.85, "Al196–O225": 1.8, "O217–Al276": 1.8, "Al226–O260": 2.15}, "broken_bonds_angstrom": {"O153–Al196": 3.57, "O177–Al200": 2.91, "O177–Al255": 3.12, "O181–Al213": 2.97, "Al189–O246": 2.42, "Al196–O234": 2.59, "Al203–O233": 2.81, "O225–Al252": 2.6, "O237–Al240": 2.66}, "atoms_with_a_hole": [{"atom": "Al214", "which": "1.8 Å from the defect's centre", "place": "1.5 Å into the amorphous Al₂O₃ from interface 1", "bonds_angstrom": {"O177": 1.734, "O156": 1.762, "O157": 1.776, "O153": 1.812}, "iao_charge": 1.33, "Al 2p shift, eV": {"HSE06": -0.06, "r²SCAN": -0.09, "PBEsol": -0.09}, "parts_of_PBEsol's_shift_eV": {"initial_state": 0.03, "final_state": -0.12}, "change_eV": {"HSE06": 0.26, "r²SCAN": 0.25, "PBEsol": 0.23}, "parts_of_PBEsol's_change_eV": {"initial_state": 0.27, "final_state": -0.04}}, {"atom": "O217", "which": "1.4 Å from the defect's centre", "place": "3.6 Å into the amorphous Al₂O₃ from interface 1", "bonds_angstrom": {"Al174": 1.73, "Al276": 1.802, "Al209": 1.84}, "bond_angles_degrees": [98, 123, 129], "iao_charge": -0.9, "O 1s shift, eV": {"HSE06": 0.81, "r²SCAN": 0.78, "PBEsol": 0.71}, "parts_of_PBEsol's_shift_eV": {"initial_state": 0.73, "final_state": -0.02}, "change_eV": {"HSE06": 1.67, "r²SCAN": 1.64, "PBEsol": 1.55}, "parts_of_PBEsol's_change_eV": {"initial_state": 1.31, "final_state": 0.24}}, {"atom": "O278", "which": "3.6 Å from the defect's centre", "place": "2.9 Å into the amorphous Al₂O₃ from interface 1", "bonds_angstrom": {"Al218": 1.735, "Al228": 1.798, "Al200": 1.866}, "bond_angles_degrees": [92, 129, 135], "iao_charge": -0.9, "O 1s shift, eV": {"HSE06": 0.57, "r²SCAN": 0.54, "PBEsol": 0.49}, "parts_of_PBEsol's_shift_eV": {"initial_state": 0.52, "final_state": -0.03}, "change_eV": {"HSE06": 1.21, "r²SCAN": 1.18, "PBEsol": 1.1}, "parts_of_PBEsol's_change_eV": {"initial_state": 1.14, "final_state": -0.04}}], "near_atoms_angstrom": {"O217": [-1.11, 0.03, 0.92], "Al174": [0.44, 0.28, 1.64], "O177": [1.71, 0.06, 0.49], "Al214": [1.34, -0.26, -1.18], "Al276": [-1.62, 0.21, -0.8], "O153": [-0.35, -0.56, -1.76], "O157": [1.53, 1.37, -1.85], "O207": [0.14, 1.98, 2.12], "Al209": [-2.21, -1.38, 1.36], "O234": [-2.74, -1.09, -0.51], "O169": [0.71, -1.08, 2.73], "O154": [-2.23, 1.69, -1.58], "O238": [1.71, -2.76, 0.2], "O181": [-1.43, -2.92, 0.73], "O156": [2.43, -1.43, -1.91], "Al283": [1.87, -2.26, 1.91], "O278": [1.87, 3.1, 0.24]}, "PBEsol's initial-state changes of the near atoms' lines, with no hole, eV": {"O217 1s": 1.31, "Al174 2p": 0.51, "O177 1s": 0.72, "Al214 2p": 0.27, "Al276 2p": -0.05, "O153 1s": 0.75, "O157 1s": 0.7, "O207 1s": 0.93, "Al209 2p": 0.72, "O234 1s": -0.69, "O169 1s": 0.39, "O154 1s": 0.47, "O238 1s": 0.28, "O181 1s": 0.71, "O156 1s": 0.47, "Al283 2p": 0.52, "O278 1s": 1.14}}, {"charge": "0", "net_spin_moment_mu_B": 0, "Fermi levels at which our DFT code's HSE06 has it lowest of the charges that stayed at the defect, in eV over the valence edge of GaN where that layer comes nearest, in a gap of 3.21 eV": "none", "place": "2.7 Å into the amorphous Al₂O₃ from interface 1", "new_bonds_angstrom": {"Al174–Al214": 2.58, "O217–Al276": 1.87}, "atoms_with_a_hole": [{"atom": "Al214", "which": "1.8 Å from the defect's centre", "place": "1.9 Å into the amorphous Al₂O₃ from interface 1", "bonds_angstrom": {"O177": 1.779, "O157": 1.798, "O156": 1.825, "Al174": 2.579}, "iao_charge": 0.94, "Al 2p shift, eV": {"HSE06": -1.49, "r²SCAN": -1.54, "PBEsol": -1.35}, "parts_of_PBEsol's_shift_eV": {"initial_state": -0.74, "final_state": -0.61}, "change_eV": {"HSE06": -1.18, "r²SCAN": -1.21, "PBEsol": -1.03}, "parts_of_PBEsol's_change_eV": {"initial_state": -0.5, "final_state": -0.53}, "size_check_eV": 0.07}, {"atom": "O217", "which": "1.9 Å from the defect's centre", "place": "3.9 Å into the amorphous Al₂O₃ from interface 1", "bonds_angstrom": {"Al174": 1.764, "Al209": 1.808, "Al276": 1.871}, "bond_angles_degrees": [100, 105, 121], "iao_charge": -0.9, "O 1s shift, eV": {"HSE06": 0.08, "r²SCAN": 0.05, "PBEsol": 0.04}, "parts_of_PBEsol's_shift_eV": {"initial_state": 0.38, "final_state": -0.34}, "change_eV": {"HSE06": 0.94, "r²SCAN": 0.91, "PBEsol": 0.88}, "parts_of_PBEsol's_change_eV": {"initial_state": 0.96, "final_state": -0.08}, "size_check_eV": 0.02}, {"atom": "O278", "which": "3.7 Å from the defect's centre", "place": "2.9 Å into the amorphous Al₂O₃ from interface 1", "bonds_angstrom": {"Al218": 1.718, "Al228": 1.799, "Al200": 1.89}, "bond_angles_degrees": [96, 127, 134], "iao_charge": -0.91, "O 1s shift, eV": {"HSE06": -0.68, "r²SCAN": -0.67, "PBEsol": -0.65}, "parts_of_PBEsol's_shift_eV": {"initial_state": -0.62, "final_state": -0.03}, "change_eV": {"HSE06": -0.05, "r²SCAN": -0.04, "PBEsol": -0.03}, "parts_of_PBEsol's_change_eV": {"initial_state": 0.0, "final_state": -0.03}, "size_check_eV": 0.0}], "near_atoms_angstrom": {"Al174": [0.26, 0.26, 1.4], "Al214": [1.62, -0.13, -0.75], "Al276": [-1.78, 0.24, -0.64], "O217": [-1.5, 0.21, 1.21], "O153": [-1.23, -1.04, -1.78], "O157": [1.49, 1.3, -1.83], "O207": [0.16, 1.96, 2.04], "O169": [0.72, -0.99, 2.63], "O177": [2.83, 0.69, 0.25], "O234": [-2.93, -1.13, -0.11], "O238": [1.66, -2.69, 0.27], "O154": [-2.21, 1.71, -1.55], "Al209": [-2.44, -1.27, 1.64], "O181": [-1.19, -2.91, 0.62], "O156": [2.35, -1.44, -1.8], "Al196": [-2.0, -2.55, -1.02], "Al283": [1.86, -2.26, 1.98], "O278": [1.87, 3.2, 0.21]}, "PBEsol's initial-state changes of the near atoms' lines, with no hole, eV": {"Al174 2p": -0.02, "Al214 2p": -0.5, "Al276 2p": 0.3, "O217 1s": 0.96, "O153 1s": 0.18, "O157 1s": -0.05, "O207 1s": 0.1, "O169 1s": 0.0, "O177 1s": -0.2, "O234 1s": -0.33, "O238 1s": -0.1, "O154 1s": 0.05, "Al209 2p": 0.57, "O181 1s": 0.43, "O156 1s": -0.14, "Al196 2p": -0.03, "Al283 2p": -0.02}}], "agreement_of_the_functionals_on_the_changes": {"margin": 0.1, "all methods": {"on_each_atom's_sign": {"agree": 5, "disagree": 0, "too_close_to_tell": 1}, "on_each_pair's_order": {"agree": 15, "disagree": 0}}, "r²SCAN against HSE06": {"on_each_atom's_sign": {"agree": 5, "disagree": 0, "too_close_to_tell": 1}, "on_each_pair's_order": {"agree": 15, "disagree": 0}, "mean_difference": -0.02, "mean_absolute_difference_as_percent_of_the_mean_size": 2.6, "mean_absolute_difference_in_changes_between_atoms_as_percent_of_their_mean_size": 1.4}, "PBEsol against HSE06": {"on_each_atom's_sign": {"agree": 5, "disagree": 0, "too_close_to_tell": 1}, "on_each_pair's_order": {"agree": 15, "disagree": 0}, "mean_difference": -0.025, "mean_absolute_difference_as_percent_of_the_mean_size": 9.2, "mean_absolute_difference_in_changes_between_atoms_as_percent_of_their_mean_size": 9.5}}, "median minutes for one hole on 32 CPUs, with each functional starting from the last one's orbitals": {"PBEsol": 6.0, "r²SCAN": 5.7, "HSE06": 51.2}, "run_times": ["single points of the ground state in VASP, in PBEsol, then r²SCAN, then HSE06, 3 runs (284 to 285 atoms): 3,536 to 4,674 s each on 32 vCPUs (AMD EPYC).", "single points with a core hole in VASP, in PBEsol, then r²SCAN, then HSE06, 15 runs (284 to 285 atoms): 2,356 to 5,910 s each on 32 vCPUs (AMD EPYC, Intel Xeon)."]}